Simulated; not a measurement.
{"formula": "HfTiMn2Ir2Al2", "space_group": "P-4m2", "property": "electric field gradients and quadrupole couplings", "method": {"name": "r²SCAN", "program": "dft", "known_error": "These runs use the DFT code's usual PAW data, as the ground state did."}, "notes": ["The gradients are for atoms at rest. Vzz is the tensor's principal value of largest size. A coupling is the size of eQVzz/h, for the isotope's tabulated quadrupole moment Q (Stone, IAEA, INDC(NDS)-0833, 2021). A site's number counts its element's sites in the structure's order.", "Spin–orbit coupling is left out, which can move the gradients at and beside Hf and Ir. In our tests it moved some heavy elements' by next to nothing, and Bi's in Bi₂Se₃ by over half.", "The remaining notes are on the crystal's structure and ground state.", "r²SCAN can choose the wrong magnetic order, or give one to a crystal that really has none."], "caution": "Some of these results are doubtful; see the notes after them.", "values": {"sites": {"Hf": {"Vzz_1e21_V_per_m2": 3.17, "asymmetry": 0.13, "isotope": "177Hf", "quadrupole_coupling_size_MHz": 258, "highest_NQR_line_MHz": 55.3}, "Ti": {"Vzz_1e21_V_per_m2": 1.02, "asymmetry": 0.17, "isotope": "49Ti", "quadrupole_coupling_size_MHz": 6.06, "highest_NQR_line_MHz": 1.3}, "Mn": {"Vzz_1e21_V_per_m2": -0.4, "asymmetry": 0.58, "isotope": "55Mn", "quadrupole_coupling_size_MHz": 3.22, "highest_NQR_line_MHz": 0.912}, "Ir": {"Vzz_1e21_V_per_m2": 2.2, "asymmetry": 0.99, "isotope": "191Ir", "quadrupole_coupling_size_MHz": 43.5, "highest_NQR_line_MHz": 25.0}, "Al1": {"Vzz_1e21_V_per_m2": -0.68, "asymmetry": 0.78, "isotope": "27Al", "quadrupole_coupling_size_MHz": 2.43, "highest_NQR_line_MHz": 0.665}, "Al2": {"Vzz_1e21_V_per_m2": -0.3, "asymmetry": 0.71, "isotope": "27Al", "quadrupole_coupling_size_MHz": 1.07, "highest_NQR_line_MHz": 0.296}}}, "structure": {"cell": {"a": 4.355, "c": 6.382}, "sites": [["Hf", "1a", 0, 0, 0], ["Ti", "1c", 0.5, 0.5, 0.5], ["Mn", "2g", 0, 0.5, 0.2628], ["Ir", "2g", 0, 0.5, 0.7405], ["Al", "1b", 0.5, 0.5, 0], ["Al", "1d", 0, 0, 0.5]], "relaxed_in": "r²SCAN", "starting_structure": "a calculated one from the Open Quantum Materials Database"}, "ground_state": {"method": "r²SCAN", "program": "dft", "energy_above_hull_meV_per_atom": 26, "magnetic_order": "antiferromagnetic"}, "notes_on_the_results": {"notes": ["By Löwdin's projections in the DFT code, Ir's d orbitals hold 8.04 electrons, and dxy + dx²−y² − (dxz + dyz)/2 − dz² is +0.01, with z along the axis of Vzz. These counts move charge from anions to cations, so they compare only between sites with like neighbours, and to about 0.03 electron. A positive imbalance makes Vzz more positive, but uneven p orbitals, which aren't counted, often outweigh it.", "The gradient at Ir is less sure than the known error says.", "The gradients are those of the magnetic state, whose order, uneven filling of the orbitals or slight distortion can give a site a gradient or an asymmetry that the structure's symmetry forbids. Where it makes a site's atoms differ, the largest is given. Vzz runs from +2.08 to +3.17 at Hf, from +0.66 to +1.02 at Ti and from −0.30 to −0.28 at Al2. An NQR line leaves out the hyperfine field of that order, which would split it.", "Where the asymmetry is near 1, Vzz's sign and axis say little.", "The remaining notes are on the crystal's structure and ground state.", "In its magnetic order, a distortion strains the crystal by up to 2.7%, which is averaged out in the structure that is given.", "The ground state's band edges weren't searched for again with spin–orbit coupling, so its gap with that may be too wide.", "Calculated moments can open a gap as narrow as this crystal's in one that is really a metal, as r²SCAN's do in TaSe₂, though a real gap may also be wider."]}, "run_times": {"this_property": ["r²SCAN single point with electric field gradients (32 atoms, 180 k-points, spin-polarised): 2.3 min on 16 vCPUs (Intel Xeon).", "r²SCAN single point (32 atoms, 180 k-points, spin-polarised): 2.4 min on 16 vCPUs (AMD EPYC).", "Together these used 74 vCPU-minutes."]}}